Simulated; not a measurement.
{"material": "amorphous Zr₆₂Nb₃₁Zn₇ oxide", "family": "optical oxide films and glasses", "design": {"base": "Zr", "second": "Zn", "second_percent": 7, "third": "Nb", "third_percent": 31, "fourth": null, "fourth_percent": 0}, "nominal_atomic_percent": {"Nb": 10.05, "O": 67.59, "Zn": 2.27, "Zr": 20.1}, "method": "One cell of this glass, which learned potentials quenched from the melt and DFT then relaxed. One cell's values scatter about the glass's. Springs kept the hot anions from pairing. So fast a quench leaves more disorder than a real glass has, and the composition may really crystallise or unmix. VASP then calculated the cells in r²SCAN+rVV10 at one k-point, without spin. A cell counts as relaxed if no force is over 0.15 eV/Å. A learned potential proposes how the ions follow a strain or a field, and directions in which it slides are pinned. That can leave one cell's modulus a fifth too high. The moduli are Voigt's averages, an upper bound. Neighbours are counted within 1.32 times the cation's usual distance to its three nearest anions, and their means are over the cations. The mean bond length averages each kind of bond's median. The formation energy is from the elements' crystals and molecules, whose runs had their own cutoff and k-meshes, with no correction. The electrons' responses are plain r²SCAN's. The spectrum is of independent electrons on a finer mesh, with the empty bands raised by HSE06's shift. Tauc's line is fitted where α is 30,000 to 200,000 per cm, and no gap is given where it ends well below the cells' lowest transitions. The index is at 633 nm, from ε∞ in a finite field, with that spectrum's dispersion.", "check_against_measurements": {"summary": "Against measurements on dense films and bulk glasses of oxides and oxynitrides, this method's mean error, and its root-mean-square error in a change, were: density 1% low and 5% (45 cases); Young's modulus 18% low and 21% (29 cases); index 1% high and 3% (34 cases); dielectric constant κ 3% low and 37% (76 cases); Tauc gap 13% low and 23% (31 cases, and 1 with no value). Over amorphous materials of all sorts, they were 1% high and 2% for 50 bond lengths, and 1% high and 13% for 53 coordination numbers. No formation energy or thermal conductivity was compared.", "properties": {"density": {"bar": "met", "least_change_taken_as_resolved": "12%"}, "Young's modulus": {"bar": "missed, with an error in a change of 21% (23% among films), against a bar of 11% and 64% for predicting no change", "least_change_taken_as_resolved": "26%"}, "refractive index": {"bar": "missed, with an error in a change of 4.1% among films, against a bar of 3.5% and 19% for predicting no change", "least_change_taken_as_resolved": "7%"}, "dielectric constant κ": {"bar": "missed, with an error in a change of 37% (45% among films), against a bar of 15% and 90% for predicting no change", "least_change_taken_as_resolved": "57%"}, "Tauc gap": {"bar": "missed, with an error in a change of 23%, against a bar of 9% and 39% for predicting no change", "least_change_taken_as_resolved": "26%"}, "mean bond length": {"bar": "missed, with an error in a change of 2.7% among films, against a bar of 2% and 22% for predicting no change", "least_change_taken_as_resolved": "4%"}, "mean coordination number": {"bar": "missed, with an error in a change of 13% (15% among films), against a bar of 10% and 69% for predicting no change", "least_change_taken_as_resolved": "17%"}}}, "known_limit": "In the comparison with measurements, five of nine films with much La or Zr had a calculated κ of 1.6 to 1.8 times the measured one, though two of LaLuO₃ had a third too little. So a rise in κ that comes from adding either may not be real.", "atoms_in_the_cell": {"Nb": 10, "O": 67, "Zn": 2, "Zr": 20}, "density_g_per_cm3": 5.253, "youngs_modulus_gpa": 111.251, "mean_coordination": 6.094, "mean_bond_length_angstrom": 2.082, "formation_energy_ev_per_atom": -3.299, "static_dielectric_constant": 23.874, "refractive_index": 2.202, "tauc_gap_ev": 4.568, "bulk_modulus_gpa": 102.48, "shear_modulus_gpa": 42.17, "electronic_dielectric_constant": 4.655, "hse06_gap_between_levels_at_gamma_ev": 4.426, "failures": [], "structure_from_the_learned_potential": {"cubic_cell_side_angstrom": 10.823, "positions_angstrom": {"Nb": [[7.712, 8.199, 4.072], [4.653, 7.777, 5.471], [5.183, 0.717, 0.602], [1.273, 1.877, 3.453], [5.377, 4.53, 7.017], [10.444, 0.313, 8.321], [9.848, 8.809, 10.669], [6.52, 2.324, 5.028], [2.762, 8.264, 10.709], [7.326, 3.278, 0.68]], "O": [[8.527, 6.355, 3.984], [4.928, 1.497, 4.553], [2.282, 6.619, 1.294], [1.407, 8.999, 4.005], [4.795, 10.383, 1.979], [9.703, 4.426, 5.35], [0.526, 0.929, 1.966], [9.578, 9.316, 8.62], [0.587, 6.122, 4.18], [10.679, 5.896, 1.735], [10.4, 2.941, 3.457], [5.563, 2.436, 6.867], [3.942, 3.964, 5.776], [5.789, 10.127, 10.333], [6.998, 7.104, 1.746], [5.973, 7.165, 4.052], [3.655, 1.372, 10.742], [10.553, 2.177, 7.171], [10.418, 8.553, 1.623], [3.911, 0.414, 7.504], [0.004, 3.401, 0.807], [9.419, 10.711, 6.633], [3.045, 6.756, 9.319], [5.742, 4.589, 1.042], [7.98, 4.259, 2.31], [10.816, 10.488, 10.286], [8.298, 4.154, 10.26], [9.419, 8.49, 5.139], [8.804, 7.23, 10.138], [0.814, 1.776, 9.388], [10.172, 5.602, 7.913], [3.265, 4.235, 0.366], [4.635, 7.675, 0.195], [4.267, 9.322, 4.478], [7.874, 9.613, 2.984], [1.143, 4.847, 9.462], [6.338, 2.171, 10.15], [5.575, 6.249, 6.482], [2.322, 0.534, 4.75], [3.015, 1.562, 2.6], [6.792, 8.938, 5.569], [8.312, 7.026, 7.059], [6.699, 8.518, 8.623], [5.771, 2.163, 1.835], [2.354, 9.108, 1.578], [6.442, 6.212, 9.783], [10.723, 0.706, 4.52], [4.371, 4.846, 3.254], [6.518, 4.116, 4.691], [4.466, 4.607, 8.596], [1.116, 10.534, 7.323], [7.966, 2.248, 6.415], [1.665, 5.217, 6.75], [0.55, 7.78, 6.716], [4.224, 8.423, 7.159], [2.711, 2.606, 7.811], [3.221, 6.762, 4.944], [7.994, 1.636, 4.056], [1.979, 3.869, 2.807], [8.982, 1.395, 9.199], [0.904, 7.871, 9.978], [8.234, 9.54, 0.333], [3.195, 9.693, 9.626], [6.733, 0.067, 7.737], [1.663, 2.929, 5.24], [8.48, 1.74, 1.122], [7.137, 4.234, 7.866]], "Zn": [[2.67, 0.999, 9.066], [8.265, 0.525, 2.548]], "Zr": [[1.036, 3.54, 7.844], [1.004, 7.552, 2.58], [9.956, 6.429, 5.926], [1.25, 6.647, 8.266], [3.484, 1.801, 6.07], [10.416, 1.581, 0.295], [6.387, 5.523, 2.904], [1.296, 4.858, 0.64], [6.781, 8.08, 10.779], [9.789, 4.84, 3.181], [7.24, 1.931, 8.294], [8.22, 5.784, 8.74], [5.015, 9.806, 8.373], [2.445, 4.874, 4.707], [9.678, 2.284, 5.359], [4.571, 5.661, 10.283], [8.031, 9.145, 7.239], [3.152, 10.234, 3.186], [3.985, 3.367, 2.01], [0.359, 9.782, 5.572]]}}, "structure_relaxed_by_dft": {"cubic_cell_side_angstrom": 10.774, "positions_angstrom": {"Nb": [[7.607, 8.198, 3.821], [4.61, 7.811, 5.414], [5.269, 0.717, 0.636], [1.204, 1.928, 3.401], [5.38, 4.468, 6.918], [10.376, 0.266, 8.265], [9.829, 8.743, 10.624], [6.475, 2.257, 4.887], [2.769, 8.194, 10.696], [7.36, 3.259, 0.722]], "O": [[8.395, 6.342, 4.03], [4.808, 1.538, 4.408], [2.317, 6.568, 1.345], [1.385, 9.027, 3.972], [4.816, 10.363, 2.03], [9.587, 4.44, 5.356], [0.216, 0.804, 2.066], [9.523, 9.23, 8.58], [0.517, 6.114, 4.17], [10.633, 5.819, 1.688], [10.295, 2.989, 3.402], [5.515, 2.376, 6.762], [3.878, 3.89, 5.743], [5.796, 10.034, 10.328], [7.127, 7.299, 1.907], [5.77, 7.23, 3.868], [3.756, 1.329, 10.671], [10.362, 2.176, 7.196], [10.384, 8.477, 1.646], [3.894, 0.363, 7.453], [0.436, 3.189, 0.859], [9.317, 10.622, 6.613], [3.007, 6.653, 9.352], [5.708, 4.622, 1.087], [7.937, 4.326, 2.293], [0.04, 10.428, 10.241], [8.388, 4.096, 10.229], [9.322, 8.45, 5.086], [8.789, 7.172, 10.126], [0.812, 1.723, 9.268], [10.131, 5.615, 7.848], [3.245, 4.2, 0.382], [4.657, 7.617, 0.194], [4.169, 9.432, 4.606], [8.0, 9.759, 3.046], [1.092, 4.774, 9.324], [6.357, 2.167, 10.121], [5.515, 6.167, 6.315], [2.248, 0.679, 4.638], [2.814, 1.507, 2.369], [6.7, 8.798, 5.476], [8.199, 6.968, 7.07], [6.652, 8.444, 8.605], [5.76, 2.214, 1.862], [2.381, 9.055, 1.594], [6.477, 6.146, 9.808], [10.557, 0.713, 4.503], [4.331, 4.831, 3.276], [6.469, 4.088, 4.659], [4.501, 4.586, 8.519], [1.087, 10.508, 7.223], [7.863, 2.152, 6.318], [1.733, 5.242, 6.726], [0.518, 7.77, 6.656], [4.207, 8.304, 7.177], [2.728, 2.581, 7.79], [3.154, 6.823, 4.803], [7.967, 1.699, 3.925], [2.026, 3.802, 2.968], [8.924, 1.338, 9.205], [0.902, 7.782, 9.976], [8.238, 9.526, 0.326], [3.157, 9.627, 9.601], [6.674, 0.029, 7.697], [1.435, 2.947, 5.334], [8.496, 1.818, 1.171], [7.127, 4.161, 7.814]], "Zn": [[2.679, 0.987, 9.057], [9.105, 0.521, 2.809]], "Zr": [[1.036, 3.48, 7.687], [1.031, 7.511, 2.615], [9.81, 6.452, 5.898], [1.24, 6.614, 8.196], [3.46, 1.754, 6.053], [10.36, 1.565, 0.222], [6.286, 5.492, 2.974], [1.293, 4.901, 0.517], [6.79, 8.064, 10.75], [9.707, 4.891, 3.193], [7.207, 1.894, 8.24], [8.207, 5.707, 8.739], [4.974, 9.713, 8.376], [2.444, 4.905, 4.736], [9.606, 2.358, 5.349], [4.586, 5.589, 10.238], [7.931, 9.074, 7.143], [3.134, 10.25, 3.156], [3.947, 3.328, 2.026], [0.26, 9.681, 5.53]]}}, "run_times": ["melt and quench on the learned potential PET-MAD-S 1.6 (with VASP's single points, to correct its pressure), 6 runs (99 to 101 atoms): 3,876 to 4,420 s each on 4 vCPUs (Intel Xeon).", "r²SCAN+rVV10 relaxation in VASP, 6 runs (99 to 101 atoms): 805 to 2,054 s each on 16 vCPUs (AMD EPYC, Intel Xeon).", "r²SCAN response to a field in VASP, 4 runs (99 to 101 atoms): 2,154 to 3,118 s each on 16 vCPUs (AMD EPYC).", "r²SCAN+rVV10 force constants in VASP, 4 runs (99 to 101 atoms): 736 to 1,153 s each on 16 vCPUs (AMD EPYC, Intel Xeon).", "r²SCAN+rVV10 elastic constants in VASP, 5 runs (99 to 101 atoms): 1,591 to 2,805 s each on 16 vCPUs (AMD EPYC, Intel Xeon).", "HSE06 levels in VASP, 4 runs (99 to 101 atoms): 167 to 320 s each on 16 vCPUs (AMD EPYC).", "r²SCAN optical spectrum in VASP, 4 runs (99 to 101 atoms): 856 to 1,128 s each on 16 vCPUs (AMD EPYC).", "r²SCAN+rVV10 elastic constants in VASP, with no result: 2,356 s on 16 vCPUs (AMD EPYC)."]}